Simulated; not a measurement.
{"formula": "Li5VO4", "space_group": "P-1", "property": "effective masses", "method": {"name": "r²SCAN+U without spin–orbit coupling or phonons, as the bare bands' conductivity masses, averaged over each edge's carriers at 300 K", "program": "The DFT code and BoltzTraP2 26.3.1"}, "notes": ["A carrier's mass is the harmonic mean over directions.", "The distance to the next band is the least at one k-point, among the states within 0.1 eV of the edge.", "The moments are held in their order, which a real crystal may have lost at 300 K. Another order, even of nearly the same energy, can halve or double a heavy mass.", "Values are capped at 50 mₑ. A heavier mass is only rough, and the interpolation's noise can make it far too light.", "These masses can depend strongly on the U, and with the same U two codes differed by a quarter in one of our tests. Real carriers in such a crystal may hop as small polarons, which are left out.", "The remaining notes are on the crystal's structure and ground state.", "In our tests on oxides, the gap in r²SCAN with a U missed measured ones by 0.5 eV on average, and was about as often too wide as too narrow.", "r²SCAN+U can choose the wrong magnetic order, or give one to a crystal that really has none.", "With a U, an order of the d orbitals can distort a crystal far more than it really does."], "caution": "Some of these results are doubtful; see the notes after them.", "structure": {"cell": {"a": 3.106, "b": 5.05, "c": 5.261, "alpha": 88.12, "beta": 88.49, "gamma": 88.94}, "sites": [["Li", "1a", 0, 0, 0], ["Li", "2i", 0.0057, 0.6224, 0.6753], ["Li", "2i", 0.4966, 0.6575, 0.1522], ["V", "1f", 0.5, 0, 0.5], ["O", "2i", 0.0128, 0.225, 0.6595], ["O", "2i", 0.4962, 0.7554, 0.8101]], "relaxed_in": "r²SCAN+U (U = 1 eV on V)", "starting_structure": "a calculated one from the Open Quantum Materials Database"}, "values": {"electron_mass_mₑ": 19, "electron_masses_by_direction_mₑ": {"at 18° from the normal to the ab plane": 9.2, "at 17° from a": 32, "normal to the ac plane": "over 50"}, "electron_density_of_states_mass_mₑ": 13, "effective_density_of_conduction_states_at_300_K_per_cm3": 1.2e+21, "distance_to_the_next_conduction_band_of_its_spin_eV": 1.14, "hole_mass_mₑ": "over 50", "hole_masses_by_direction_mₑ": {"at 5° from c": 25, "at 16° from [110]": "over 50", "at 13° from [1−10]": "over 50"}, "hole_density_of_states_mass_mₑ": 28, "effective_density_of_valence_states_at_300_K_per_cm3": 3.6e+21, "distance_to_the_next_valence_band_of_its_spin_eV": 0.17}, "ground_state": {"method": "r²SCAN+U", "program": "dft", "energy_above_hull_meV_per_atom": 29, "magnetic_order": "antiferromagnetic"}, "notes_on_the_results": {"notes": ["Electrons: 9.21 mₑ at 18° from the normal to the ab plane, 31.7 at 17° from a and 67 normal to the ac plane, with a harmonic mean of 19.4. Their density-of-states mass, with all bands and valleys, is 13.3 mₑ. At the edge's own wavevector, the next band of its spin lies 1.27 eV higher. Among the states within 0.1 eV of the edge, that vertical distance falls to about 1.14 eV.", "Holes: 25.4 mₑ at 5° from c, 73 at 16° from [110] and 180 at 13° from [1−10], with a harmonic mean of 51. Their density-of-states mass, with all bands and valleys, is 27.6 mₑ. At the edge's own wavevector, the next band of its spin lies 0.57 eV lower. Among the states within 0.1 eV of the edge, that vertical distance falls to about 0.17 eV.", "The gap of these bands, 1.67 eV, is well under HSE06's, 3.16, but HSE06 can overstate the gaps of such compounds, so either may be the nearer.", "The magnetic cell is twice as large as the crystal's primitive cell. That folds the bands, so the next band can be the same one, brought from another wavevector.", "The remaining notes are on the crystal's structure and ground state.", "The crystal's relaxation began in space group P2/m with 10 atoms in the primitive cell, and didn't keep that symmetry."], "on_the_method": {"known_error": "We have no test on magnets or on bands as narrow as its electrons' and holes', whose masses depend strongly on the functional and the U, and whose real carriers often hop as small polarons."}}, "run_times": {"this_property": ["r²SCAN+U single point with band energies, 4 runs (20 atoms, 240 k-points, spin-polarised): from 15 s (bands at 162 k-points) to 50 s (bands at 320 k-points) on 16 vCPUs (Intel Xeon), summing to 2.2 min.", "BoltzTraP2, band interpolation and Boltzmann transport (20 atoms, 6 bands, 437 irreducible k-points): 7 s on 4 vCPUs (AMD EPYC).", "Together these used 36 vCPU-minutes."]}}